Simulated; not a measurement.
{"reaction": "MnCp2 + HF → MnCpF + CpH", "what": "Exchange of Cp in bis(cyclopentadienyl)manganese with HF, in the gas", "ligands": {"Cp": "cyclopentadienyl"}, "about": "Each species is calculated as one uncharged molecule in vacuum, in its lowest form found, whatever its form in a real solid, liquid or vapour. Molecules are chosen to fill series, and some have never been made.", "series": ["Exchange of Cp in MCp2 with HF, in the gas", "Exchange of X in MnX2 with HF, in the gas", "Exchange of Cp in MnCp2 with a co-reactant, in the gas"], "method": {"program": "The DFT code, in Gaussian basis sets, with all electrons and scalar relativity (X2C).", "structures": "Shapes, conformers and spins were searched with the learned potential OrbMol-v2. The lowest few of each spin were then relaxed in PBE0-D3(BJ), which also gave the harmonic vibrations. That used x2c-TZVPPall on C and H, and the energies' basis on other atoms.", "energies": "Single points on those structures, each with a search for lower electronic states, in x2c-TZVPPall (quadruple zeta from K on) with added diffuse functions, and with no counterpoise correction. Open shells are unrestricted, and so is a singlet where that lowers it. Each species has the spin that is lowest in ωB97M-V, which is the main method. ωB97M(2) is a double hybrid. Its second-order term can fail badly for a partly filled d shell, above all in the first row.", "CCSD(T)": "On restricted Hartree–Fock orbitals, in x2c-TZVPPall, plus MP2's change on going to x2c-QZVPPall with added diffuse functions. Hf to Hg instead have cc-pwCVTZ-PP and cc-pwCVQZ-PP, with core potentials. The valence is correlated, with any shells just under it, and the rest is frozen. It isn't extrapolated to a complete basis.", "thermal_terms": "An ideal gas at 1 bar, of rigid rotors with PBE0-D3(BJ)'s unscaled harmonic vibrations. The entropy of modes under about 100 cm⁻¹ is damped by Grimme's formula. Only one conformer counts, so entropies and free energies of floppy molecules are rough. All the methods share these terms, and the spin–orbit shift.", "charges_and_bond_orders": "Intrinsic charges and spin populations come from the DFT code's own form of intrinsic atomic orbitals, and bond orders are Wiberg–Mayer indices in similar orbitals.", "spin_orbit_coupling": "Only degenerate radicals' first-order lowering is counted, from their PBE0 orbitals, or for a free atom from the DFT code's built-in PBE atom."}, "check_against_measurements": "This reaction counts as unchecked, as the check had too few cases like it. On 30 measured exchange enthalpies (nearly all the mean, per ligand, of replacing all of a centre's halides, methyls or hydrides with HF or water), ωB97M-V is off by a mean of 5 kJ/mol (11%), and passes the marks that were set beforehand.", "check_of_the_search": "Of 139 random reactions that were searched again, with 2.5 times the effort and other random starts, 0 of 263 species and 2 of 32 saddles came out over 4 kJ/mol lower. The largest fall in a barrier was 41 kJ/mol (13%). The reaction enthalpies moved by a mean of 0.1 kJ/mol (0.04%). That leaves out 1 whose repeat hadn't ended.", "doubts": ["Some of these results are doubtful; see the notes after them."], "products_less_reactants": {"enthalpy_at_298_K_kJ_per_mol": {"ωB97M-V": -12.9, "PBE0-D3(BJ)": -15.1, "r²SCAN-D4": -22.5, "ωB97M(2)": -10.3, "CCSD(T)": -8.5}, "agreement": "The 5 values agree on its sign. They span 14 kJ/mol, or 109% of ωB97M-V's.", "its_parts_kJ_per_mol": {"ωB97M-V electronic energy": -12.9, "spin–orbit shift": 0.0, "PBE0-D3(BJ) zero-point energy": 4.7, "heating to 298 K": -4.7}, "PBE0-D3(BJ)_entropy_at_298_K_J_per_mol_K": 5, "ωB97M-V_Gibbs_energy_at_1_bar_kJ_per_mol": {"298 K": -14, "500 K": -17, "700 K": -19}, "D3(BJ)_dispersion's_part_of_PBE0's_value_kJ_per_mol": 10.5}, "barrier": {"path": "One step, in the reactant's spin, in which one molecule of the co-reactant binds to the centre, and passes a hydrogen to the leaving ligand's donor atom. No other mechanism was searched, and one may be faster. Any complex of the two reactants isn't calculated here. Where a Lewis acid meets a base such as NH3 or H2O, the barrier from their complex can be higher by 100 kJ/mol or more.", "search": "It's the lowest found in 24 tries with the learned potential OrbMol-v2, refined in PBE0-D3(BJ). Only the potential's own saddle, which lies close by, was followed downhill to both sides.", "check_against_measurements": "This kind of step is unchecked, as the check had no such case. A check on 9 measured activation energies (of β-hydride elimination from alkyls of B, Al and Ga, and of the decay of SiH4, Si2H6 and GeH4) missed its marks, as only 5 gave a saddle in PBE0. With ωB97M-V added for such saddles, 9 of the same cases give one, and ωB97M-V is off by a mean of 10 kJ/mol (6.3%), and most on Si2H6, whose saddle lies under its products. Its changes between like molecules are 83% off, and too few are clear for a verdict.", "notes": ["The saddle lies below the separate reactants, which first bind to each other."], "from_the_separate_reactants_to_the_saddle_without_tunnelling": {"enthalpy_at_298_K_kJ_per_mol": {"ωB97M-V": -4.7, "PBE0-D3(BJ)": -14.0, "r²SCAN-D4": -27.3, "ωB97M(2)": 1.9, "CCSD(T)": 3.8}, "agreement": "The 5 values leave its sign open, as at least one is within 4 kJ/mol of zero. They span 31 kJ/mol, or 662% of ωB97M-V's.", "its_parts_kJ_per_mol": {"ωB97M-V electronic energy": 6.1, "spin–orbit shift": 0.0, "PBE0-D3(BJ) zero-point energy": -6.0, "heating to 298 K": -4.8}, "PBE0-D3(BJ)_entropy_at_298_K_J_per_mol_K": -153, "ωB97M-V_Gibbs_energy_at_1_bar_kJ_per_mol": {"298 K": 41, "500 K": 72, "700 K": 104}, "D3(BJ)_dispersion's_part_of_PBE0's_value_kJ_per_mol": -8.2}, "saddle_in_PBE0-D3(BJ)": {"imaginary_wavenumber_cm⁻¹": 896, "breaking": [{"bond": "F–H", "length_Å": 1.203, "order": 0.34}, {"bond": "Mn–C", "length_Å": 3.142, "order": 0.0}], "forming": [{"bond": "C–H", "length_Å": 1.368, "order": 0.4}, {"bond": "Mn–F", "length_Å": 2.025, "order": 0.24}], "moving_hydrogen's_intrinsic_charge_e": 0.36, "centre's_intrinsic_charge_e": 1.46, "atoms_Å": "Mn 0.000 0.000 0.000; C -2.295 0.030 2.145; C -2.283 -1.186 1.380; C -1.003 -1.712 1.409; C -0.194 -0.876 2.263; C -0.993 0.148 2.743; H -3.190 0.495 2.538; H -3.118 -1.580 0.821; H -0.678 -2.627 0.932; H 0.837 -1.060 2.533; H -0.677 0.944 3.400; C 1.620 1.009 -1.401; C 2.322 0.218 -0.458; C 1.991 -1.137 -0.691; C 1.071 -1.183 -1.764; C 0.847 0.144 -2.206; H 1.666 2.084 -1.488; H 3.011 0.584 0.288; H 2.369 -1.986 -0.142; H 0.635 -2.075 -2.189; H 0.200 0.443 -3.018; F -1.506 1.349 0.109; H -1.996 0.832 1.078"}}, "repeat_with_ωB97M-V's_structures": {"reaction": {"enthalpy_at_298_K_kJ_per_mol": {"ωB97M-V": -10.5, "PBE0-D3(BJ)": -17.9, "r²SCAN-D4": -19.6, "ωB97M(2)": -7.4}, "change_from_the_first_kJ_per_mol": {"ωB97M-V electronic energy": 0.0, "zero-point energy": 2.7}}, "barrier": {"enthalpy_at_298_K_kJ_per_mol": {"ωB97M-V": -2.6, "PBE0-D3(BJ)": -17.6, "r²SCAN-D4": -25.5, "ωB97M(2)": 4.3}, "change_from_the_first_kJ_per_mol": {"ωB97M-V electronic energy": 0.2, "zero-point energy": 2.2}}}, "rates": {"method": "Transition-state theory for this one path, with no tunnelling or recrossing, for a free precursor molecule in 100 Pa of the co-reactant. It's capped where the step or its reverse would outrun the collisions of hard spheres 5 Å across. Where the two bind by over about 90 kJ/mol, most of the precursor can be held as their complex, and reacts more slowly than this. It's the forward rate alone, in the high-pressure limit, so a small molecule at a reactor's pressure can be far slower, and a surface far faster. The rates aren't checked against measurements, and an error of 10 kJ/mol changes one 8-fold at 300 °C. The methods share their entropies, whose error can be tenfold too, and isn't in the spread.", "200 °C": {"log10_of_the_rate_per_s": {"ωB97M-V": 2.5, "PBE0-D3(BJ)": 3.5, "r²SCAN-D4": 5.0, "ωB97M(2)": 1.7, "CCSD(T)": 1.5}, "spread_across_methods_in_powers_of_ten": 3.4, "in_ωB97M-V": {"set_by": "the saddle", "ΔH_kJ_per_mol": -5, "log10_of_the_prefactor_of_exp(−ΔH/RT)_per_s": 1.9}}, "300 °C": {"log10_of_the_rate_per_s": {"ωB97M-V": 2.4, "PBE0-D3(BJ)": 3.3, "r²SCAN-D4": 4.5, "ωB97M(2)": 1.8, "CCSD(T)": 1.7}, "spread_across_methods_in_powers_of_ten": 2.8, "in_ωB97M-V": {"set_by": "the saddle", "ΔH_kJ_per_mol": -5, "log10_of_the_prefactor_of_exp(−ΔH/RT)_per_s": 2.0}}, "400 °C": {"log10_of_the_rate_per_s": {"ωB97M-V": 2.4, "PBE0-D3(BJ)": 3.2, "r²SCAN-D4": 4.2, "ωB97M(2)": 1.9, "CCSD(T)": 1.8}, "spread_across_methods_in_powers_of_ten": 2.4, "in_ωB97M-V": {"set_by": "the saddle", "ΔH_kJ_per_mol": -4, "log10_of_the_prefactor_of_exp(−ΔH/RT)_per_s": 2.1}}}, "species": [{"species": "MnCp2", "name": "bis(cyclopentadienyl)manganese", "formula": "C10H10Mn", "spin": "sextet", "⟨S²⟩_in_ωB97M-V": 8.754, "spins_tried": ["doublet", "quartet", "sextet"], "electronic_energies_of_other_low_spins_over_this_one_kJ_per_mol": {"doublet": {"ωB97M-V": 0.1, "PBE0-D3(BJ)": 27.9, "r²SCAN-D4": -23.6, "ωB97M(2)": -104.0}}, "starts_relaxed": {"by the learned potential": 74, "by DFT, until clearly higher": 3}, "in_PBE0-D3(BJ)": {"bonds_to_the_centre": [{"ligand": "Cp", "count": 2, "binds": "by 5 of its 5 possible donor atoms", "distances_Å": {"Mn–C": [2.363, 2.364, 2.395, 2.397, 2.416]}, "sum_of_those_bonds'_orders": 0.63, "ligand's_intrinsic_charge_e": -0.72}], "angles_degrees": {"Cp–Mn–Cp": [172]}, "centre's_charge_e": {"intrinsic": 1.45, "Bader": 1.27}, "centre's_intrinsic_spin_population": 4.66, "dipole_moment_D": 0.3, "highest_filled_level_eV": -5.21, "orbital_gap_eV": 4.19, "zero_point_energy_kJ_per_mol": 437.1, "entropy_at_298_K_J_per_mol_K": 447, "strongest_harmonic_infrared_bands_[cm⁻¹,km/mol]": [[342, 86], [764, 5], [784, 417], [1032, 81], [3248, 11]], "atoms_Å": "Mn 0.000 0.000 0.000; C -1.564 0.811 1.625; C -2.177 -0.233 0.891; C -1.474 -1.431 1.167; C -0.428 -1.125 2.071; C -0.485 0.260 2.353; H -1.874 1.846 1.634; H -3.043 -0.137 0.252; H -1.710 -2.410 0.776; H 0.281 -1.828 2.481; H 0.178 0.800 3.011; C 1.031 1.647 -1.405; C 2.067 1.089 -0.621; C 2.179 -0.281 -0.954; C 1.210 -0.571 -1.945; C 0.500 0.623 -2.224; H 0.708 2.678 -1.390; H 2.670 1.617 0.102; H 2.886 -0.981 -0.535; H 1.057 -1.527 -2.423; H -0.290 0.736 -2.951"}}, {"species": "HF", "name": "hydrogen fluoride", "formula": "HF", "smiles": "F", "spin": "singlet"}, {"species": "MnCpF", "name": "(cyclopentadienyl)fluoromanganese", "formula": "C5H5FMn", "spin": "sextet", "⟨S²⟩_in_ωB97M-V": 8.756, "spins_tried": ["doublet", "quartet", "sextet"], "starts_relaxed": {"by the learned potential": 38, "by DFT, until clearly higher": 3}, "in_PBE0-D3(BJ)": {"bonds_to_the_centre": [{"ligand": "Cp", "count": 1, "binds": "by 5 of its 5 possible donor atoms", "distances_Å": {"Mn–C": [2.337, 2.338, 2.338, 2.34, 2.34]}, "sum_of_those_bonds'_orders": 0.65, "ligand's_intrinsic_charge_e": -0.73}, {"ligand": "F", "count": 1, "distances_Å": {"Mn–F": 1.813}, "bond_order": 0.53, "relaxed_force_constant_N_per_m": 331, "ligand's_intrinsic_charge_e": -0.71}], "angles_degrees": {"Cp–Mn–F": [180]}, "centre's_charge_e": {"intrinsic": 1.44, "Bader": 1.36}, "centre's_intrinsic_spin_population": 4.74, "dipole_moment_D": 2.67, "highest_filled_level_eV": -6.44, "orbital_gap_eV": 4.9, "zero_point_energy_kJ_per_mol": 222.9, "entropy_at_298_K_J_per_mol_K": 353, "strongest_harmonic_infrared_bands_[cm⁻¹,km/mol]": [[300, 5], [637, 149], [793, 2], [804, 192], [1032, 46]], "atoms_Å": "Mn 0.000 0.000 0.000; C -1.199 -1.989 0.275; C -0.139 -1.995 1.214; C 1.081 -2.014 0.497; C 0.777 -2.019 -0.886; C -0.633 -2.004 -1.023; H -2.253 -1.990 0.508; H -0.244 -2.002 2.289; H 2.071 -2.038 0.929; H 1.493 -2.048 -1.694; H -1.180 -2.018 -1.954; F 0.028 1.813 -0.011"}}, {"species": "CpH", "name": "cyclopentadiene", "formula": "C5H6", "smiles": "C1=CCC=C1", "spin": "singlet"}], "notes_on_the_results": {"doubts": ["The methods disagree on the spin of MnCp2: the doublet is lower in r²SCAN-D4 and ωB97M(2). Every value is for the sextet."]}, "run_times": ["search over shapes, conformers and spins, with the learned potential OrbMol-v2, 4 runs (2 to 21 atoms): 10 to 228 s each on 4 vCPUs (AMD EPYC, Intel Xeon).", "PBE0-D3(BJ) relaxations and vibrations, in the DFT code (21 atoms): 1,432 s on 8 vCPUs (AMD EPYC).", "single points in four functionals, with PBE0's charges and bond orders, in the DFT code, 6 runs (21 to 23 atoms): 172 to 796 s each on 8 vCPUs (AMD EPYC, Intel Xeon).", "PBE0-D3(BJ) relaxations and vibrations, in the DFT code, 3 runs (2 to 12 atoms): 4 to 691 s each on 4 vCPUs (AMD EPYC).", "single points in four functionals, with PBE0's charges and bond orders, in the DFT code, 6 runs (2 to 12 atoms): 6 to 152 s each on 4 vCPUs (AMD EPYC).", "CCSD(T) in a triple-zeta basis, and MP2 in a quadruple-zeta one, in the DFT code, 2 runs (21 to 23 atoms): 76 to 87 s each on one H200.", "CCSD(T) in a triple-zeta basis, and MP2 in a quadruple-zeta one, in the DFT code (2 atoms): 3 s on 4 vCPUs (AMD EPYC).", "CCSD(T) in a triple-zeta basis, and MP2 in a quadruple-zeta one, in the DFT code (12 atoms): 655 s on 16 vCPUs (AMD EPYC).", "CCSD(T) in a triple-zeta basis, and MP2 in a quadruple-zeta one, in the DFT code (11 atoms): 24 s on 8 vCPUs (AMD EPYC).", "search for the saddle point, with the learned potential OrbMol-v2 (23 atoms): 381 s on 4 vCPUs (AMD EPYC).", "PBE0-D3(BJ) saddle search and vibrations, in the DFT code (23 atoms): 374 s on 8 vCPUs (AMD EPYC).", "ωB97M-V relaxation and vibrations, in the DFT code (21 atoms): 702 s on 16 vCPUs (Intel Xeon).", "ωB97M-V relaxation and vibrations, in the DFT code (2 atoms): 7 s on 4 vCPUs (AMD EPYC).", "ωB97M-V relaxation and vibrations, in the DFT code, 2 runs (11 to 12 atoms): 163 to 350 s each on 8 vCPUs (AMD EPYC, Intel Xeon).", "ωB97M-V saddle search, relaxations and vibrations, in the DFT code (23 atoms): 1,695 s on 16 vCPUs (Intel Xeon)."]}